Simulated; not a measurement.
{"formula": "SrLaGa4", "space_group": "P6/mmm", "property": "plasma frequency and Fermi velocity", "method": {"name": "r²SCAN", "program": "The DFT code and BoltzTraP2 26.3.1", "known_error": "In our tests on 28 metals, its plasma frequencies missed the measured ones by 13% in the median and were mostly too high, most of all in the magnets Fe and FeSn, at 1.7 and 2.6 times the measured."}, "notes": ["BoltzTraP2 interpolated the bands from 288 irreducible k-points. The sums over the Fermi surface are at 300 K, without spin–orbit coupling. The plasma frequency is Drude's, unscreened. All electrons are taken to have one mean free path λ, which isn't calculated. Correlations that make electrons heavier are left out."], "values": {"plasma_frequency_eV": 2.86, "rms_fermi_velocity_1e5_m_per_s": 5.35, "resistivity_times_mean_free_path_1e-16_ohm_m2": 33.1, "lowest_plasma_frequency_eV": 1.44, "highest_plasma_frequency_eV": 3.36, "resistivity_times_mean_free_path_along_best_axis_1e-16_ohm_m2": 24.4, "resistivity_times_mean_free_path_along_worst_axis_1e-16_ohm_m2": 115}, "structure": {"cell": {"a": 4.315, "c": 9.22}, "sites": [["Sr", "1a", 0, 0, 0], ["La", "1b", 0, 0, 0.5], ["Ga", "4h", "1/3", "2/3", 0.2634]], "relaxed_in": "r²SCAN", "starting_structure": "a calculated one, made by putting other elements into a structure from the Materials Project or the Crystallography Open Database and relaxing it with the learned potential PET-OMat"}, "ground_state": {"method": "r²SCAN", "program": "dft", "energy_above_hull_meV_per_atom": 0, "magnetic_order": "none"}, "notes_on_the_results": {"notes": ["The plasma frequency is 3.36 eV in the ab plane and 1.44 along c, with a root mean square of 2.86. On their own k-mesh, these sums have 0.27 states per eV and atom at the Fermi level.", "The resistivity times λ is 24.4 × 10⁻¹⁶ Ω m² in the ab plane and 115 along c, with a harmonic mean of 33.1."]}, "run_times": {"this_property": ["r²SCAN single point with band energies, 2 runs (6 atoms, 405 k-points): 12 s (bands at 48 k-points) and 17 s (bands at 108 k-points) on 4 vCPUs (AMD EPYC).", "r²SCAN single point with band energies, 3 runs (6 atoms, 405 k-points): from 7 s (bands at 288 k-points) to 10 s (bands at 320 k-points) on 16 vCPUs (AMD EPYC), summing to 25 s.", "BoltzTraP2, band interpolation and Boltzmann transport, 3 runs (6 atoms, 6 bands): from 4 s (48 irreducible k-points) to 6 s (108 irreducible k-points) on 4 vCPUs (Intel Xeon), summing to 14 s.", "Together these used 9.5 vCPU-minutes."]}}